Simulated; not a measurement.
{"material": "amorphous In₄₉Zn₂₆Sn₂₅ oxide", "nominal_atomic_percent": {"In": 19.64, "O": 59.92, "Sn": 10.02, "Zn": 10.42}, "how_its_cells_were_made": "The learned potential PET-MAD-S 1.6 cooled 6 melts of about 102 atoms (starting temperature 3400 to 4300 K) at 75 to 96 K/ps, with its pressure corrected to DFT's, to 45% of their starting temperature, and then to 300 K in a few ps. VASP, in r²SCAN+rVV10 without spin, then relaxed each glass's atoms and volume at 0 K. Springs kept the hot anions from pairing. So fast a quench leaves more disorder than a real glass has, and the composition may really crystallise or unmix.", "cell": "Number 6 of 6. One cell's values scatter about the glass's.", "atoms_in_the_cell": {"In": 20, "O": 62, "Sn": 11, "Zn": 10}, "structure": {"method": "A learned potential's quench, last relaxed in r²SCAN+rVV10 by our DFT code.", "cubic_cell_side_angstrom": 10.987, "positions_angstrom": {"In": [[2.28, 7.82, 1.83], [10.6, 10.36, 1.02], [6.96, 1.48, 0.04], [10.5, 0.55, 6.78], [7.65, 9.19, 1.01], [2.08, 10.52, 4.22], [0.91, 7.08, 5.04], [9.2, 6.27, 8.23], [3.74, 7.63, 6.99], [0.21, 4.25, 6.43], [1.93, 4.81, 3.01], [1.0, 8.42, 8.58], [6.93, 8.19, 6.88], [4.42, 7.5, 10.24], [10.5, 1.73, 3.71], [10.15, 6.74, 1.61], [2.38, 1.86, 1.9], [9.67, 9.25, 4.19], [1.36, 5.62, 10.15], [5.15, 9.31, 4.42]], "O": [[0.64, 3.15, 2.49], [4.52, 5.54, 7.11], [9.06, 4.81, 1.58], [6.84, 5.78, 3.86], [8.85, 4.3, 4.49], [0.7, 9.86, 10.23], [3.22, 9.05, 0.34], [8.12, 8.19, 5.16], [8.85, 10.4, 10.71], [3.5, 9.48, 2.96], [1.8, 3.92, 7.77], [3.41, 3.72, 2.08], [2.42, 6.78, 3.58], [1.61, 4.89, 5.11], [3.75, 0.59, 0.68], [1.54, 0.6, 6.06], [4.41, 3.88, 4.98], [5.26, 8.03, 8.33], [8.16, 8.07, 8.55], [1.36, 1.45, 0.04], [1.76, 7.41, 6.88], [6.9, 2.25, 5.6], [6.2, 2.62, 2.93], [4.59, 1.35, 6.5], [8.32, 7.28, 0.8], [6.01, 0.73, 9.27], [7.91, 4.95, 9.37], [10.51, 2.46, 5.65], [8.93, 10.11, 2.44], [3.0, 1.36, 8.86], [0.66, 9.1, 4.66], [6.51, 0.08, 1.44], [6.36, 4.99, 1.46], [0.3, 8.51, 1.7], [10.51, 9.64, 7.66], [5.29, 5.59, 9.97], [8.51, 1.49, 7.77], [5.99, 8.61, 2.49], [3.29, 1.3, 3.75], [5.3, 7.56, 5.49], [5.93, 3.11, 8.12], [3.54, 9.64, 5.8], [10.95, 3.88, 10.16], [8.75, 2.43, 10.83], [1.09, 5.91, 1.25], [6.52, 10.23, 7.14], [9.5, 0.21, 4.92], [5.97, 0.16, 4.16], [5.41, 2.84, 10.97], [10.02, 6.97, 3.7], [5.81, 9.06, 10.82], [10.79, 6.83, 9.42], [2.91, 9.8, 8.56], [2.84, 4.04, 10.33], [0.8, 0.38, 2.6], [0.01, 1.74, 8.52], [8.78, 2.18, 2.59], [7.32, 5.95, 6.78], [2.56, 7.12, 9.42], [4.1, 6.5, 1.2], [9.42, 4.12, 7.52], [10.19, 6.25, 6.27]], "Sn": [[1.53, 2.72, 9.41], [2.45, 10.76, 10.33], [4.76, 9.99, 1.42], [6.14, 5.05, 8.25], [5.07, 2.03, 4.49], [9.38, 2.86, 9.04], [7.64, 3.97, 2.85], [4.51, 4.5, 0.6], [3.14, 0.15, 7.09], [8.58, 6.24, 4.95], [6.55, 1.25, 7.29]], "Zn": [[9.24, 9.6, 9.05], [7.56, 0.68, 3.14], [10.21, 3.32, 1.06], [7.71, 5.56, 0.16], [5.98, 9.78, 9.01], [5.43, 5.53, 5.22], [5.86, 6.7, 2.33], [4.64, 2.28, 9.34], [3.17, 4.23, 6.41], [8.61, 2.97, 5.93]]}}, "density": {"method": "The volume that VASP's r²SCAN+rVV10 gave after the learned potential's quench.", "known_error": "It was 4% from the measured density (root mean square) in 45 oxide glasses and dense films.", "g_per_cm3": 6.57}, "thermal_conductivity": {"method": "Calculated by the harmonic theory of Allen and Feldman, in r²SCAN+rVV10 without spin, by our plane-wave PAW DFT code. That relaxed the cell's atoms again at its volume, to 0.003 eV/Å, and found its force constants by perturbation theory, at 500 eV and Γ. They were interpolated to 4×4×4 wavevectors, with the long-ranged forces of the Born charges. A mode's diffusivity sums its couplings to the others by the heat flux, and we gave that sum's delta function a Gaussian's standard deviation of 0.97 meV, which is four spacings of the lower half of the modes. The modes have Bose–Einstein statistics, and the structure is frozen at every temperature. Anharmonicity, the long free paths of sound waves, any electrons' heat and a film's interfaces are left out.", "known_error": "It usually reads low, and it failed its check on films. For about 55 bulk oxide glasses at room temperature, it gave a median 0.8 of the measured value, and 0.65 to 1.1 for eight in ten. About a quarter of those were measured as diffusivities, which we multiplied by our own heat capacities. For 19 oxide and nitride films the median was 0.8 too, but that range was 0.5 to 1.6, and it predicted the changes between one laboratory's films no better than assuming none. In–Zn and In–Ga–Zn oxides read 0.45 to 0.75, and no oxide of Hf or Zr could be checked. Other temperatures are nearly unchecked, and the cold values can be much lower still, as Si₃N₄'s was at 100 K.", "at_300_k_w_per_m_k": 0.805, "along_x_y_and_z_at_300_k_w_per_m_k": [0.799, 0.805, 0.811], "by_temperature_w_per_m_k": {"100 K": 0.463, "150 K": 0.601, "200 K": 0.695, "250 K": 0.76, "300 K": 0.805, "400 K": 0.859, "500 K": 0.889, "600 K": 0.906}}, "dielectric_response": {"method": "Perturbation theory in r²SCAN+rVV10 by our DFT code, on a shifted 2×2×2 mesh, with the ions' part from the harmonic modes at Γ. One soft mode can dominate that part in a cell.", "known_error": "These weren't themselves checked against measurements. In 356 oxide cells both constants were a median 2% above those of a method in VASP, whose static constant erred by about 25% against measured oxides. That one was 1.6 to 1.8 times too high for five of nine films with much La or Zr, and only 0.4 to 0.6 of the four highest measured constants, those of Nb₂O₅, SrTa₂O₆, LaLuO₃ and a bismuth borate.", "electronic_dielectric_constant": 4.35, "static_dielectric_constant": 14.5, "mean_born_charges_e": {"In": 3.25, "O": -2.11, "Sn": 4.02, "Zn": 2.16}}, "run_times": ["r²SCAN+rVV10 relaxation, perturbation theory with a field and Allen–Feldman sums in our DFT code (103 atoms): 687 s on 16 vCPUs (AMD EPYC)."]}